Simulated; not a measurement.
{"subject": "A step of wet etching: the Si–F bond of Si(SiH₃)₃–F, attacked in water by HO₂⁻, keeping its O–O bond, with 3 further water molecules", "context": "The cluster is a free molecule that stands for one site of silicon after a halogen's etch, with no lattice to hold it. The etchant is met in the SC-1 clean. Clusters and etchants are crossed systematically, so this needn't be a workable etch, and one step's rate isn't a film's etch rate.", "cluster_smiles": "[SiH3][Si:1]([SiH3])([SiH3])[F:2]", "etchant_smiles": "[O-:3]O", "numbered_atoms": "1 is the centre, 2 leaves it, and 3 or an atom like it attacks. Protons on N, O, S and halogens are free to move, so the names are of the starting forms.", "total_charge": -1, "method": {"search": "A learned potential (OrbMol-v2), with a correction for the solvent that we fitted to DFT, searched at random for the complexes, intermediates and saddles, with protons passing directly or by way of the other molecules. It kept only paths on which the named etchant breaks the named bond, though a water may bind the centre too, and which leave the cluster's other bonds whole. So an attack by another of the molecules, on another bond or on a capping group may be faster. Most of that search ran on a quicker network that we taught to copy the potential, which then refined the lowest. All structures are closed shells, so no path by way of radicals, or of the solid's own electrons and holes, was searched.", "structures_and_vibrations": "B3LYP-D4 in PySCF, in a C-PCM continuum of water with SMD's radii (but at least 2 Å for metals), then converged the lowest candidates, followed each saddle downhill to both its ends by relaxations in short steps, and gave the vibrations, by differences of its forces. Its basis is def2-SVP on H to F, and def2-TZVP on heavier atoms without the main groups' f functions, with diffuse functions on N, chalcogens and halogens. Every structure, vibration and energy here is from DFT or beyond. ", "energies": "Final energies are single points by PySCF, in the def2-TZVPD basis with density fitting, in SMD's continuum of water at 25 °C, with SMD18's radii for Br and I and at least 2 Å for each metal. Elements past Kr have def2's scalar-relativistic core potentials, and there is no other relativity, no spin–orbit coupling and no counterpoise correction. The second continuum is C-PCM, with 1.2 times the van der Waals radii (1.32 Å for H, and at least 2.4 Å for metals) and no surface tensions. The values in a vacuum are on the same structures. There most ions with two or more negative charges don't bind their last electrons, which only the basis holds in. CCSD(T) is a composite estimate of its basis limit in a vacuum, with ωB97M-V's solvation energy added: Hartree–Fock in quadruple zeta, MP2's correlation extrapolated from triple and quadruple zeta (both by PySCF), and Psi4's DLPNO-CCSD(T) less its local MP2 in triple zeta, with its normal cut-offs, but for a tight one on pairs and looser ones on triples. The bases are jun-cc-pV(n+d)Z for H, B to F and Al to Cl, cc-pwCVnZ for the d block, and aug-cc-pwCVnZ less its highest diffuse shell for the heavier p block, with core potentials from Cu on. The d block's outer cores and the heavier p block's d shells are correlated, and other cores are frozen. On 14 small reactions of ours, the local approximation was 0.014 eV (0.6% of their mean size) from canonical CCSD(T) on average, and at most 0.04 eV (3%), and bound every complex a little too weakly.", "charges_and_bond_orders": "Charges, Wiberg's bond orders (both in intrinsic atomic orbitals) and frontier levels are ωB97M-V's in SMD. Atoms are numbered by their lines in that point's own structure, and angles are in degrees.", "free_energies": "A free energy adds to each method's energy the zero-point and thermal terms of a rigid rotor and harmonic oscillator, with Grimme's free-rotor entropy for soft modes, at 1 mol/L. Each state is the lowest arrangement that was found for it, with no symmetry number or entropy of conformers, so values are for one bond. Changes of conformer and of hydrogen bonds, the moves of protons away from an intermediate's centre or within the reactants' and products' complexes, and a metal's uptake of water are all taken to be fast.", "barriers_and_rates": "The barrier is the largest rise in free energy along the path, from the separate reactants, their complex, or any intermediate that is reached before that rise's top. B3LYP-D4, with estimated thermal terms, judges which minima off the path are so reached. But where such a minimum seemed deep enough to raise the barrier, and its way in lay within about 30 kJ/mol of that top, ωB97M-V at 25 °C settles it for all methods. Every method's barrier is along the path that is lowest by ωB97M-V, which needn't be its own lowest. Rates are Eyring's, with no tunnelling or recrossing. The continuum is that of pure water at 25 °C at every temperature, which is a rough stand-in for a hot or concentrated bath, and its own entropy is counted in the energy. Bringing molecules together costs a gas's entropy here, so a barrier from the separate reactants probably grows too fast with temperature, by roughly 15 kJ/mol in 100 K, and these rates give no reliable activation energy. One sort of minimum off the path doesn't count towards the barrier: one with another of the molecules on its centre, if breaking the named bond from there was found to be clearly easier than returning to the path."}, "known_errors": "These calculations missed their check against measurements, in every method. On 31 measured rates of molecules in water, ωB97M-V's barriers are 13 kJ/mol (17%) off on average, which is over a hundredfold in rate. It orders 49 of 53 clearly different pairs of molecules' rates rightly, but its differences are about as far off as the measured ones are large. Against 19 etch rates of Si, Ge and their compounds, each taken as one site's barrier, it's 27 kJ/mol (30%) off, and orders only 16 of 21 clear pairs rightly, so it doesn't predict selectivities. Its 22 activation energies are 30 kJ/mol (51%) too low on average. No molecule tested an oxidation, fluoride's attack on Si, or any bond of Si or Ge but Si–O, and nothing tested HfO₂, ZrO₂, a low-k film or any III–V compound but AlN. In our own tests, three new searches in place of the one, with an earlier and less thorough way of following them up, moved 102 barriers by 4 kJ/mol (6%) on average, 13 of them by over 10, and by at most 26. Converging and vibrating the structures again in a triple-zeta basis on every atom moved 21 smaller cases' barriers by 1.2 kJ/mol (1.4%) on average, and by at most 4. The forces leave out the grid's response. Adding it, on a finer grid, moved 34 structures' free energies by 0.3 kJ/mol on average (0.4% of a typical barrier), and by at most 3.", "separate_reactants": {"about": "The zero of every level is the cluster alone at 1 mol/L, and the etchant together with its waters at 1 mol/L, each in the continuum. The etchant's waters are arranged as in a further search, for forms with fewer hydrogen bonds, whose softer vibrations lower the free energy. ", "cluster": {"centre": "Si2", "centre's_charge": 0.55, "centre's_neighbours": [{"atoms": "Si2–F1", "group": "F, which leaves", "length_ang": 1.655, "bond_order": 0.59, "charge": -0.59, "hydrogen_bonds_accepted": 0}, {"atoms": "Si2–Si3", "group": "SiH₃", "length_ang": 2.353, "bond_order": 0.97, "charge": 0.38, "angle_from_the_leaving_atom": 108}, {"atoms": "Si2–Si4", "group": "SiH₃", "length_ang": 2.353, "bond_order": 0.97, "charge": 0.38, "angle_from_the_leaving_atom": 108}, {"atoms": "Si2–Si5", "group": "SiH₃", "length_ang": 2.353, "bond_order": 0.97, "charge": 0.38, "angle_from_the_leaving_atom": 108}], "highest_filled_eV": -9.659, "lowest_empty_eV": 0.557}, "etchant_with_its_waters": {"molecules": "HO₂⁻ + 3 H₂O", "highest_filled_eV": -8.871, "imaginary_modes_counted_as_real_per_cm": ["54i"]}}, "mechanism": "associative: the centre takes a new group, and the bond breaks afterwards", "lowest_path_found": [{"point": "the reactants' complex", "molecules": "Si₄H₉F + HO₂⁻ + 3 H₂O", "free_energy_at_25_C_kJ_per_mol": {"ωB97M-V": 28.1, "PBE0-D3(BJ)": 33.7, "r²SCAN-D4": 29.2, "LC-ωPBE-D3(BJ)": 32.9, "CCSD(T)": 37.9, "ωB97M-V in C-PCM": 27.4}, "energy_without_thermal_terms_by_ωB97M-V_kJ_per_mol": -39.9, "centre": "Si2", "centre's_charge": 0.55, "centre's_neighbours": [{"atoms": "Si2–F5", "group": "F, which leaves", "length_ang": 1.686, "bond_order": 0.53, "charge": -0.63, "hydrogen_bonds_accepted": 0}, {"atoms": "Si2–Si1", "group": "SiH₃", "length_ang": 2.351, "bond_order": 0.97, "charge": 0.39, "angle_from_the_leaving_atom": 103}, {"atoms": "Si2–Si3", "group": "SiH₃", "length_ang": 2.348, "bond_order": 0.97, "charge": 0.39, "angle_from_the_leaving_atom": 103}, {"atoms": "Si2–Si4", "group": "SiH₃", "length_ang": 2.346, "bond_order": 0.97, "charge": 0.39, "angle_from_the_leaving_atom": 103}], "imaginary_modes_counted_as_real_per_cm": ["6i"]}, {"point": "saddle 1", "what": "Between the two ends of its descents, Si2–O6 forms.", "unstable_mode_per_cm": "36i", "that_mode_mostly_changes": ["Si2–O6"], "free_energy_at_25_C_kJ_per_mol": {"ωB97M-V": 45.5, "PBE0-D3(BJ)": 52.7, "r²SCAN-D4": 46.4, "LC-ωPBE-D3(BJ)": 53.8, "CCSD(T)": 54.4, "ωB97M-V in C-PCM": 41.9}, "energy_without_thermal_terms_by_ωB97M-V_kJ_per_mol": -30.8, "centre": "Si2", "centre's_charge": 0.53, "centre's_neighbours": [{"atoms": "Si2–F5", "group": "F, which leaves", "length_ang": 1.671, "bond_order": 0.56, "charge": -0.61, "hydrogen_bonds_accepted": 0}, {"atoms": "Si2–Si1", "group": "SiH₃", "length_ang": 2.359, "bond_order": 0.97, "charge": 0.39, "angle_from_the_leaving_atom": 104}, {"atoms": "Si2–Si3", "group": "SiH₃", "length_ang": 2.348, "bond_order": 0.96, "charge": 0.42, "angle_from_the_leaving_atom": 104}, {"atoms": "Si2–Si4", "group": "SiH₃", "length_ang": 2.353, "bond_order": 0.97, "charge": 0.38, "angle_from_the_leaving_atom": 102}, {"atoms": "Si2–O6", "group": "O(O)", "length_ang": 3.161, "bond_order": 0, "charge": -0.56, "hydrogen_bonds_accepted": 2, "angle_from_the_leaving_atom": 149}]}, {"point": "intermediate 1", "what": "an adduct", "molecules": "Si₄H₁₀O₂F⁻ + 3 H₂O", "free_energy_at_25_C_kJ_per_mol": {"ωB97M-V": -19.0, "PBE0-D3(BJ)": -8.8, "r²SCAN-D4": -15.4, "LC-ωPBE-D3(BJ)": -8.4, "CCSD(T)": -8.4, "ωB97M-V in C-PCM": -27.7}, "energy_without_thermal_terms_by_ωB97M-V_kJ_per_mol": -92.5, "centre": "Si2", "centre's_charge": 0.62, "centre's_neighbours": [{"atoms": "Si2–F5", "group": "F, which leaves", "length_ang": 1.825, "bond_order": 0.37, "charge": -0.69, "hydrogen_bonds_accepted": 0}, {"atoms": "Si2–Si1", "group": "SiH₃", "length_ang": 2.356, "bond_order": 0.94, "charge": 0.35, "angle_from_the_leaving_atom": 88}, {"atoms": "Si2–Si3", "group": "SiH₃", "length_ang": 2.359, "bond_order": 0.92, "charge": 0.35, "angle_from_the_leaving_atom": 87}, {"atoms": "Si2–Si4", "group": "SiH₃", "length_ang": 2.354, "bond_order": 0.94, "charge": 0.35, "angle_from_the_leaving_atom": 87}, {"atoms": "Si2–O6", "group": "O(O)", "length_ang": 1.848, "bond_order": 0.47, "charge": -0.56, "hydrogen_bonds_accepted": 1, "angle_from_the_leaving_atom": 175}], "imaginary_modes_counted_as_real_per_cm": ["6i"]}, {"point": "saddle 2", "what": "Between the two ends of its descents, Si2–F5 breaks.", "unstable_mode_per_cm": "115i", "that_mode_mostly_changes": ["Si2–F5"], "free_energy_at_25_C_kJ_per_mol": {"ωB97M-V": 16.5, "PBE0-D3(BJ)": 19.8, "r²SCAN-D4": 12.2, "LC-ωPBE-D3(BJ)": 25.0, "CCSD(T)": 24.3, "ωB97M-V in C-PCM": 11.7}, "energy_without_thermal_terms_by_ωB97M-V_kJ_per_mol": -60.9, "centre": "Si2", "centre's_charge": 0.57, "centre's_neighbours": [{"atoms": "Si2–F5", "group": "F, which leaves", "length_ang": 2.192, "bond_order": 0.17, "charge": -0.65, "hydrogen_bonds_accepted": 2}, {"atoms": "Si2–Si1", "group": "SiH₃", "length_ang": 2.346, "bond_order": 0.94, "charge": 0.37, "angle_from_the_leaving_atom": 78}, {"atoms": "Si2–Si3", "group": "SiH₃", "length_ang": 2.348, "bond_order": 0.94, "charge": 0.36, "angle_from_the_leaving_atom": 82}, {"atoms": "Si2–Si4", "group": "SiH₃", "length_ang": 2.382, "bond_order": 0.89, "charge": 0.31, "angle_from_the_leaving_atom": 172}, {"atoms": "Si2–O6", "group": "O(O)", "length_ang": 1.727, "bond_order": 0.68, "charge": -0.54, "hydrogen_bonds_accepted": 0, "angle_from_the_leaving_atom": 84}]}, {"point": "the products' complex", "molecules": "Si₄H₁₀O₂ + F⁻ + 3 H₂O", "free_energy_at_25_C_kJ_per_mol": {"ωB97M-V": -3.6, "PBE0-D3(BJ)": -4.0, "r²SCAN-D4": -6.5, "LC-ωPBE-D3(BJ)": -2.0, "CCSD(T)": -2.0, "ωB97M-V in C-PCM": -7.1}, "energy_without_thermal_terms_by_ωB97M-V_kJ_per_mol": -71.4, "centre": "Si2", "centre's_charge": 0.46, "centre's_neighbours": [{"atoms": "Si2–F5", "group": "F, which leaves", "length_ang": 3.887, "bond_order": 0, "charge": -0.67, "hydrogen_bonds_accepted": 3}, {"atoms": "Si2–Si1", "group": "SiH₃", "length_ang": 2.352, "bond_order": 0.97, "charge": 0.39}, {"atoms": "Si2–Si3", "group": "SiH₃", "length_ang": 2.353, "bond_order": 0.96, "charge": 0.37}, {"atoms": "Si2–Si4", "group": "SiH₃", "length_ang": 2.352, "bond_order": 0.96, "charge": 0.38}, {"atoms": "Si2–O6", "group": "O(O)", "length_ang": 1.709, "bond_order": 0.69, "charge": -0.53, "hydrogen_bonds_accepted": 1}]}], "barrier": {"at_25_C_kJ_per_mol": {"ωB97M-V": 45.5, "PBE0-D3(BJ)": 52.7, "r²SCAN-D4": 46.4, "LC-ωPBE-D3(BJ)": 53.8, "CCSD(T)": 54.4, "ωB97M-V in C-PCM": 41.9}, "range_over_the_methods_kJ_per_mol": 12.5, "that_range_as_percent_of_ωB97M-V's_barrier": 27, "by_ωB97M-V_it_runs": "from the separate reactants to saddle 1", "its_parts_by_ωB97M-V_kJ_per_mol": {"energy_in_a_vacuum": -101.9, "the_continuum": 71.1, "zero_point_energy": 14.9, "thermal_enthalpy": -5.0, "minus_T_times_entropy": 66.4}, "the_same_rise_by_the_structures'_B3LYP-D4_kJ_per_mol": 57.3}, "rates": [{"celsius": 25, "barrier_by_ωB97M-V_kJ_per_mol": 45.5, "log10_of_the_rate_per_second_with_1_mol_per_L_of_etchant": {"ωB97M-V": 4.8, "PBE0-D3(BJ)": 3.6, "r²SCAN-D4": 4.7, "LC-ωPBE-D3(BJ)": 3.4, "CCSD(T)": 3.3, "ωB97M-V in C-PCM": 5.4}, "log10_of_the_dilute_rate_constant_from_the_separate_reactants_by_ωB97M-V_L_per_mol_s": 4.8}, {"celsius": 80, "barrier_by_ωB97M-V_kJ_per_mol": 57.1, "log10_of_the_rate_per_second_with_1_mol_per_L_of_etchant": {"ωB97M-V": 4.4, "PBE0-D3(BJ)": 3.4, "r²SCAN-D4": 4.3, "LC-ωPBE-D3(BJ)": 3.2, "CCSD(T)": 3.1, "ωB97M-V in C-PCM": 4.9}}], "another_path": {"mechanism": "associative: the centre takes a new group, and the bond breaks afterwards", "points": ["the reactants' complex", {"point": "held point 1", "what": "No lower saddle was found for this part, in which Si2–O7 forms. In its place this is the structure relaxed with Si2–O6 held apart, from which DFT falls to this part's other end when it's let go. But that descent doesn't close the held bond, and stops with those atoms still 3.19 Å apart.", "force_left_on_that_bond_eV_per_ang": 0.09, "free_energy_at_25_C_kJ_per_mol": {"ωB97M-V": 33.7, "PBE0-D3(BJ)": 41.5, "r²SCAN-D4": 34.3, "LC-ωPBE-D3(BJ)": 40.9, "CCSD(T)": 43.1, "ωB97M-V in C-PCM": 34.3}, "energy_without_thermal_terms_by_ωB97M-V_kJ_per_mol": -37.0, "centre": "Si2", "centre's_charge": 0.54, "centre's_neighbours": [{"atoms": "Si2–F5", "group": "F, which leaves", "length_ang": 1.677, "bond_order": 0.54, "charge": -0.62, "hydrogen_bonds_accepted": 0}, {"atoms": "Si2–Si1", "group": "SiH₃", "length_ang": 2.354, "bond_order": 0.96, "charge": 0.39, "angle_from_the_leaving_atom": 104}, {"atoms": "Si2–Si3", "group": "SiH₃", "length_ang": 2.347, "bond_order": 0.97, "charge": 0.39, "angle_from_the_leaving_atom": 105}, {"atoms": "Si2–Si4", "group": "SiH₃", "length_ang": 2.353, "bond_order": 0.97, "charge": 0.39, "angle_from_the_leaving_atom": 104}, {"atoms": "Si2–O6", "group": "O(O)", "length_ang": 3.767, "bond_order": 0, "charge": -0.61, "hydrogen_bonds_accepted": 2, "angle_from_the_leaving_atom": 165}]}, {"point": "intermediate 2", "what": "an adduct", "molecules": "Si₄H₁₀O₂F⁻ + 3 H₂O", "free_energy_at_25_C_kJ_per_mol": {"ωB97M-V": 26.3, "PBE0-D3(BJ)": 36.0, "r²SCAN-D4": 28.7, "LC-ωPBE-D3(BJ)": 34.2, "CCSD(T)": 39.0, "ωB97M-V in C-PCM": 22.8}, "energy_without_thermal_terms_by_ωB97M-V_kJ_per_mol": -47.8, "centre": "Si2", "centre's_charge": 0.56, "centre's_neighbours": [{"atoms": "Si2–F5", "group": "F, which leaves", "length_ang": 1.738, "bond_order": 0.45, "charge": -0.66, "hydrogen_bonds_accepted": 0}, {"atoms": "Si2–Si1", "group": "SiH₃", "length_ang": 2.355, "bond_order": 0.95, "charge": 0.36, "angle_from_the_leaving_atom": 94}, {"atoms": "Si2–Si3", "group": "SiH₃", "length_ang": 2.351, "bond_order": 0.96, "charge": 0.38, "angle_from_the_leaving_atom": 95}, {"atoms": "Si2–Si4", "group": "SiH₃", "length_ang": 2.35, "bond_order": 0.96, "charge": 0.39, "angle_from_the_leaving_atom": 95}, {"atoms": "Si2–O6", "group": "OH(O)", "length_ang": 2.145, "bond_order": 0.27, "charge": -0.43, "hydrogen_bonds_accepted": 0, "angle_from_the_leaving_atom": 178}]}, {"point": "saddle 3", "what": "Between the two ends of its descents, H20 moves from O7 to O8, H21 moves from O8 to O9 and H23 moves from O9 to O6.", "unstable_mode_per_cm": "975i", "that_mode_mostly_changes": ["O9–H21", "O8–H21"], "free_energy_at_25_C_kJ_per_mol": {"ωB97M-V": 50.3, "PBE0-D3(BJ)": 51.5, "r²SCAN-D4": 41.1, "LC-ωPBE-D3(BJ)": 53.0, "CCSD(T)": 62.2, "ωB97M-V in C-PCM": 46.0}, "energy_without_thermal_terms_by_ωB97M-V_kJ_per_mol": -9.5, "centre": "Si2", "centre's_charge": 0.54, "centre's_neighbours": [{"atoms": "Si2–F5", "group": "F, which leaves", "length_ang": 1.687, "bond_order": 0.53, "charge": -0.63, "hydrogen_bonds_accepted": 0}, {"atoms": "Si2–Si1", "group": "SiH₃", "length_ang": 2.354, "bond_order": 0.97, "charge": 0.37, "angle_from_the_leaving_atom": 102}, {"atoms": "Si2–Si3", "group": "SiH₃", "length_ang": 2.352, "bond_order": 0.97, "charge": 0.39, "angle_from_the_leaving_atom": 101}, {"atoms": "Si2–Si4", "group": "SiH₃", "length_ang": 2.349, "bond_order": 0.97, "charge": 0.39, "angle_from_the_leaving_atom": 103}], "other_changing_bonds": [{"atoms": "O6–H23", "length_ang": 1.039, "bond_order": 0.64}, {"atoms": "O7–H20", "length_ang": 1.043, "bond_order": 0.63}, {"atoms": "O8–H20", "length_ang": 1.504, "bond_order": 0.22}, {"atoms": "O8–H21", "length_ang": 1.2, "bond_order": 0.45}, {"atoms": "O9–H21", "length_ang": 1.229, "bond_order": 0.42}, {"atoms": "O9–H23", "length_ang": 1.522, "bond_order": 0.21}]}, "intermediate 1", "saddle 2", "the products' complex"], "barrier_at_25_C_kJ_per_mol": {"ωB97M-V": 50.3, "PBE0-D3(BJ)": 51.5, "r²SCAN-D4": 41.1, "LC-ωPBE-D3(BJ)": 53.0, "CCSD(T)": 62.2, "ωB97M-V in C-PCM": 46.0}}, "other_minima": [{"point": "intermediate 3", "what": "an adduct", "molecules": "Si₄H₁₀OF⁻ + H₂O₂ + 2 H₂O", "free_energy_at_25_C_kJ_per_mol": {"ωB97M-V": 2.3, "PBE0-D3(BJ)": 10.0, "r²SCAN-D4": 7.9, "LC-ωPBE-D3(BJ)": 7.5, "CCSD(T)": 15.0, "ωB97M-V in C-PCM": -5.7}, "energy_without_thermal_terms_by_ωB97M-V_kJ_per_mol": -76.4, "centre": "Si2", "centre's_charge": 0.6, "centre's_neighbours": [{"atoms": "Si2–F5", "group": "F, which leaves", "length_ang": 1.856, "bond_order": 0.35, "charge": -0.69, "hydrogen_bonds_accepted": 0}, {"atoms": "Si2–Si1", "group": "SiH₃", "length_ang": 2.35, "bond_order": 0.95, "charge": 0.36, "angle_from_the_leaving_atom": 85}, {"atoms": "Si2–Si3", "group": "SiH₃", "length_ang": 2.351, "bond_order": 0.95, "charge": 0.36, "angle_from_the_leaving_atom": 86}, {"atoms": "Si2–Si4", "group": "SiH₃", "length_ang": 2.351, "bond_order": 0.95, "charge": 0.35, "angle_from_the_leaving_atom": 87}, {"atoms": "Si2–O8", "group": "OH", "length_ang": 1.863, "bond_order": 0.46, "charge": -0.86, "hydrogen_bonds_accepted": 2, "angle_from_the_leaving_atom": 177}]}], "ways_into_side_wells": [{"from": "the reactants' complex", "to": "intermediate 3", "point": "saddle 4", "what": "Between the two ends of its descents, Si2–O8 forms and H21 moves from O8 to O6.", "unstable_mode_per_cm": "259i", "that_mode_mostly_changes": ["O6–H21", "O8–H21"], "free_energy_at_25_C_kJ_per_mol": {"ωB97M-V": 29.0, "PBE0-D3(BJ)": 32.7, "r²SCAN-D4": 28.7, "LC-ωPBE-D3(BJ)": 32.6, "CCSD(T)": 41.9, "ωB97M-V in C-PCM": 29.7}, "energy_without_thermal_terms_by_ωB97M-V_kJ_per_mol": -41.5, "centre": "Si2", "centre's_charge": 0.55, "centre's_neighbours": [{"atoms": "Si2–F5", "group": "F, which leaves", "length_ang": 1.709, "bond_order": 0.49, "charge": -0.65, "hydrogen_bonds_accepted": 0}, {"atoms": "Si2–Si1", "group": "SiH₃", "length_ang": 2.348, "bond_order": 0.97, "charge": 0.39, "angle_from_the_leaving_atom": 99}, {"atoms": "Si2–Si3", "group": "SiH₃", "length_ang": 2.343, "bond_order": 0.97, "charge": 0.39, "angle_from_the_leaving_atom": 100}, {"atoms": "Si2–Si4", "group": "SiH₃", "length_ang": 2.345, "bond_order": 0.97, "charge": 0.39, "angle_from_the_leaving_atom": 100}, {"atoms": "Si2–O8", "group": "OH₂", "length_ang": 2.354, "bond_order": 0.19, "charge": -0.8, "hydrogen_bonds_accepted": 1, "angle_from_the_leaving_atom": 179}], "other_changing_bonds": [{"atoms": "O6–H21", "length_ang": 1.288, "bond_order": 0.36}, {"atoms": "O8–H21", "length_ang": 1.145, "bond_order": 0.49}]}], "net_reaction": {"about": "That bond's reaction with the neutral reagent, between separate molecules in the continuum with no explicit water, each at 1 mol/L but for water, which is pure. Against eight measured equilibria, ωB97M-V's net reactions are 28 kJ/mol (109%) too favourable for the four in which HF replaces a borate's OH, and 6 (47%) off on average for the rest. Against the NBS tables (Wagman et al., J. Phys. Chem. Ref. Data 11, Suppl. 2, 1982), ωB97M-V in SMD hydrates a lone HF 14 kJ/mol (43%) too weakly, and a water 4 kJ/mol (16%) too strongly, which by itself makes the side with HF too high.", "smiles": "F[Si]([SiH3])([SiH3])[SiH3] + OO >> F + OO[Si]([SiH3])([SiH3])[SiH3]", "free_energy_at_25_C_kJ_per_mol": {"ωB97M-V": 45.1, "PBE0-D3(BJ)": 44.2, "r²SCAN-D4": 43.5, "LC-ωPBE-D3(BJ)": 46.6, "CCSD(T)": 42.1, "ωB97M-V in C-PCM": 42.1}, "energy_without_thermal_terms_by_ωB97M-V_kJ_per_mol": 41.7}, "starts_in_the_search": 9258, "doubts": ["Some of these results are doubtful; see the notes after them."], "series": ["Si–F, with H or SiH₃ on the centre, in which what changes is the number of SiH₃ groups on the centre", "Si(SiH₃)₃–F with each etchant"], "structures_ang": {"the separate cluster": ["F -0.665 1.652 -1.387", "Si -0.177 0.442 -0.370", "Si -0.262 -1.583 -1.567", "Si 2.020 0.928 0.317", "Si -1.659 0.408 1.457", "H 0.639 -1.534 -2.748", "H 0.185 -2.668 -0.656", "H -1.647 -1.870 -2.024", "H 2.937 0.975 -0.852", "H 2.462 -0.149 1.241", "H 2.073 2.232 1.028", "H -1.228 -0.676 2.378", "H -1.630 1.705 2.182", "H -3.047 0.138 1.001"], "the reactants' complex": ["Si 1.044 -1.947 -1.036", "Si -1.219 -1.733 -0.436", "Si -2.449 -0.361 -1.890", "Si -1.662 -1.433 1.849", "F -1.830 -3.273 -0.749", "O 1.578 0.895 1.617", "O 0.964 1.619 2.731", "O -0.316 0.606 0.013", "O 2.884 2.692 0.234", "O 1.142 2.085 -1.891", "H 1.955 -1.507 0.051", "H 1.352 -3.371 -1.345", "H 1.345 -1.146 -2.251", "H -3.507 -1.142 -2.589", "H -3.114 0.745 -1.150", "H -1.567 0.238 -2.925", "H -0.409 -1.241 2.625", "H -2.368 -2.618 2.413", "H -2.529 -0.244 2.065", "H 0.609 0.899 3.280", "H -0.991 1.243 0.288", "H 0.551 1.528 -1.339", "H 3.801 2.388 0.164", "H 2.418 2.002 0.813", "H 0.481 0.719 0.709", "H 1.836 2.358 -1.250"], "saddle 1": ["Si 2.493 0.999 -2.149", "Si 1.028 1.545 -0.382", "Si 1.306 0.155 1.490", "Si -1.162 2.034 -1.095", "F 1.557 3.044 0.137", "O -0.555 -1.124 0.219", "O -0.375 -2.517 0.616", "O -2.162 -2.698 2.776", "O 0.348 -1.158 -2.219", "O -2.645 -0.211 1.526", "H 3.569 2.035 -2.130", "H 1.848 1.068 -3.484", "H 3.154 -0.316 -1.965", "H 0.207 0.158 2.483", "H 1.847 -1.203 1.222", "H 2.445 0.833 2.206", "H -1.948 2.600 0.033", "H -1.079 3.072 -2.159", "H -1.875 0.855 -1.641", "H 0.558 -2.541 0.902", "H -1.471 -2.802 2.086", "H -2.517 -1.812 2.552", "H -0.359 -0.849 -2.802", "H -0.055 -1.156 -1.292", "H -2.319 0.536 2.049", "H -1.837 -0.545 1.020"], "intermediate 1": ["Si 0.810 2.262 1.503", "Si -0.964 0.749 1.170", "Si -2.492 1.069 -0.599", "Si -1.370 -0.925 2.774", "F -2.020 1.847 2.173", "O 0.010 -0.342 0.039", "O 1.190 -0.863 0.721", "O 1.916 -1.405 -3.223", "O 3.090 -0.181 -1.080", "O -0.378 -2.109 -1.919", "H 1.922 2.140 0.517", "H 0.330 3.674 1.423", "H 1.425 2.125 2.857", "H -2.601 2.520 -0.929", "H -2.182 0.362 -1.875", "H -3.859 0.631 -0.190", "H -0.907 -2.291 2.398", "H -2.833 -1.039 3.056", "H -0.732 -0.603 4.086", "H 1.915 -0.584 0.098", "H 1.069 -1.714 -2.809", "H 2.382 -2.215 -3.483", "H 3.049 0.776 -1.225", "H 2.712 -0.587 -1.903", "H -1.170 -1.844 -2.411", "H -0.313 -1.453 -1.171"], "saddle 2": ["Si -0.993 0.760 -2.938", "Si 0.368 -0.127 -1.245", "Si 1.218 1.389 0.333", "Si 2.320 -0.847 -2.406", "F -1.499 0.242 -0.158", "O 0.127 -1.762 -0.743", "O -0.971 -2.120 0.164", "O 0.374 -2.067 2.588", "O -1.129 -0.145 4.010", "O -2.248 1.508 2.032", "H -0.259 0.911 -4.228", "H -2.137 -0.160 -3.190", "H -1.540 2.097 -2.584", "H 2.613 1.795 0.000", "H 0.403 2.629 0.436", "H 1.251 0.744 1.674", "H 3.371 -1.428 -1.520", "H 2.939 0.331 -3.084", "H 2.050 -1.856 -3.472", "H -1.466 -1.248 0.195", "H 1.214 -1.631 2.379", "H -1.966 1.080 1.185", "H -1.504 0.447 3.321", "H -0.600 -0.807 3.511", "H -0.097 -2.122 1.723", "H -1.840 2.386 2.016"], "the products' complex": ["Si -3.222 0.026 -0.189", "Si -1.167 -0.188 0.936", "Si 0.064 1.812 0.798", "Si -1.492 -0.818 3.179", "F 2.325 -0.272 -0.771", "O -0.414 -1.463 0.083", "O 0.902 -1.725 0.655", "O 1.298 0.323 -3.068", "O 4.074 1.440 0.137", "O -0.573 -1.726 -2.737", "H -3.932 -1.278 -0.243", "H -3.023 0.529 -1.572", "H -4.056 1.000 0.563", "H 1.345 1.732 1.541", "H -0.776 2.865 1.433", "H 0.319 2.201 -0.611", "H -2.356 0.196 3.838", "H -0.204 -0.894 3.916", "H -2.165 -2.142 3.251", "H 1.508 -1.147 0.062", "H 1.736 0.115 -2.194", "H 1.973 0.145 -3.739", "H 4.899 1.238 -0.327", "H 3.417 0.780 -0.213", "H 0.062 -1.009 -2.965", "H -0.541 -1.743 -1.760"], "held point 1": ["Si 0.489 2.018 2.020", "Si -1.096 1.908 0.284", "Si -0.203 1.567 -1.859", "Si -2.945 0.551 0.814", "F -1.744 3.453 0.228", "O -0.445 -1.780 -0.126", "O 0.054 -0.508 0.405", "O 1.079 -2.261 -2.155", "O 2.685 -0.888 -0.417", "O 0.551 -3.499 1.560", "H 0.659 3.434 2.451", "H 0.047 1.230 3.200", "H 1.816 1.512 1.583", "H 1.278 1.455 -1.814", "H -0.757 0.342 -2.487", "H -0.540 2.721 -2.741", "H -4.073 1.430 1.232", "H -3.403 -0.248 -0.352", "H -2.640 -0.371 1.937", "H 1.020 -0.548 0.201", "H 0.781 -1.726 -2.905", "H 0.410 -2.070 -1.404", "H 3.026 -0.064 -0.797", "H 2.278 -1.371 -1.179", "H 0.164 -2.830 0.900", "H 1.507 -3.457 1.419"], "intermediate 2": ["Si 1.725 2.257 -0.990", "Si 0.264 1.492 0.690", "Si -2.033 1.268 0.240", "Si 1.161 0.421 2.580", "F 0.125 3.054 1.441", "O 0.493 -0.439 -0.216", "O -0.408 -1.369 0.455", "O 1.204 -3.372 0.966", "O -0.212 -0.814 -2.774", "O -1.874 -2.490 -1.404", "H 1.078 3.353 -1.767", "H 2.151 1.210 -1.956", "H 2.953 2.830 -0.371", "H -2.779 0.646 1.369", "H -2.338 0.508 -0.998", "H -2.618 2.631 0.063", "H 1.960 1.407 3.366", "H 0.096 -0.075 3.495", "H 2.061 -0.716 2.258", "H -1.359 -2.057 -0.645", "H 0.587 -2.592 0.784", "H 1.883 -3.011 1.554", "H -0.670 -0.040 -3.137", "H 0.259 -0.509 -1.188", "H -0.931 -1.433 -2.494", "H -2.780 -2.160 -1.319"], "saddle 3": ["Si -0.515 0.122 2.807", "Si -0.148 1.643 1.048", "Si -1.800 1.643 -0.625", "Si 2.103 1.859 0.415", "F -0.460 3.120 1.800", "O 0.400 -0.510 -1.524", "O 0.449 -0.572 -0.075", "O -0.899 -2.693 0.302", "O -1.402 -2.251 -2.020", "O 2.930 -1.325 -2.211", "H 0.521 -0.944 2.835", "H -1.847 -0.530 2.688", "H -0.473 0.846 4.107", "H -2.434 0.313 -0.791", "H -1.289 2.108 -1.941", "H -2.861 2.601 -0.201", "H 2.605 3.209 0.799", "H 2.290 1.711 -1.051", "H 2.950 0.851 1.105", "H -0.080 -1.439 0.164", "H -1.253 -2.542 -0.835", "H -1.667 -2.512 0.864", "H -0.359 -1.167 -1.791", "H -2.272 -1.833 -2.101", "H 2.012 -1.043 -1.981", "H 3.497 -0.665 -1.784"], "intermediate 3": ["Si 1.880 -1.135 -0.430", "Si -0.442 -1.428 -0.224", "Si -1.782 -1.594 -2.149", "Si -1.339 -2.048 1.859", "F -0.068 -3.229 -0.474", "O 0.192 2.036 -1.853", "O -0.046 3.325 -1.247", "O -0.718 0.399 0.017", "O 0.699 1.385 2.077", "O 1.883 3.369 0.637", "H 2.378 0.263 -0.300", "H 2.595 -1.944 0.599", "H 2.351 -1.637 -1.754", "H -2.749 -2.726 -2.048", "H -2.580 -0.369 -2.448", "H -0.948 -1.866 -3.357", "H -2.042 -0.943 2.576", "H -0.267 -2.536 2.776", "H -2.316 -3.169 1.729", "H 0.702 3.398 -0.590", "H -1.647 0.641 0.150", "H 1.514 2.655 1.220", "H 0.084 1.719 2.747", "H 0.122 1.023 1.349", "H -0.176 1.399 -1.166", "H 2.720 3.012 0.302"], "saddle 4": ["Si 0.670 0.347 -1.935", "Si -1.474 -0.161 -1.125", "Si -1.858 -2.336 -0.342", "Si -2.642 1.575 -0.066", "F -2.311 -0.217 -2.613", "O 1.793 -1.025 1.569", "O 2.027 -2.260 0.839", "O -0.331 -0.034 0.929", "O 3.457 0.942 0.993", "O 1.037 2.376 1.492", "H 0.679 0.299 -3.423", "H 1.696 -0.620 -1.460", "H 1.109 1.706 -1.524", "H -0.601 -3.128 -0.314", "H -2.415 -2.313 1.038", "H -2.829 -3.066 -1.207", "H -3.853 1.970 -0.840", "H -3.089 1.166 1.293", "H -1.789 2.784 0.080", "H 2.110 -1.962 -0.085", "H 0.649 -0.560 1.201", "H -0.921 -0.198 1.680", "H 2.883 0.134 1.162", "H 3.604 0.952 0.036", "H 1.937 2.021 1.328", "H 0.461 1.605 1.294"]}, "notes_on_the_results": {"doubts": ["A side branch leads to intermediate 3, with another of the molecules bound to the centre. By our calculation of a like case, in which that molecule is the etchant, breaking the named bond from there, or one like it, is easier than returning to the path. That rival reaction may well be the main one, and the barrier leaves its branch out."]}, "run_times": ["search by a learned potential (OrbMol-v2) plus a model of solvation (26 atoms): 1,012 s on 32 vCPUs (Intel Xeon).", "convergence of saddles, with the descents to their ends, by B3LYP-D4 in C-PCM water, in PySCF, 11 runs (26 atoms): 204 to 3,087 s each on 8 vCPUs (AMD EPYC, Intel Xeon).", "relaxation of the lowest candidates by B3LYP-D4 in C-PCM water, in PySCF, 6 runs (26 atoms): 73 to 794 s each on 8 vCPUs (AMD EPYC, Intel Xeon).", "vibrations by B3LYP-D4 in C-PCM water, in PySCF, 12 runs (14 to 26 atoms): 146 to 1,151 s each on 16 vCPUs (AMD EPYC, Intel Xeon).", "def2-TZVPD single points in PySCF, in four functionals in SMD water, and in ωB97M-V also in C-PCM and a vacuum, 17 runs (2 to 26 atoms): 11 to 938 s each on 4 vCPUs (AMD EPYC, Intel Xeon).", "search by a learned potential (OrbMol-v2) plus a model of solvation, 4 runs (12 to 16 atoms): 19 to 329 s each on 16 vCPUs (AMD EPYC).", "relaxation of the lowest candidates by B3LYP-D4 in C-PCM water, in PySCF, 6 runs (2 to 16 atoms): 12 to 139 s each on 4 vCPUs (AMD EPYC, Intel Xeon).", "vibrations by B3LYP-D4 in C-PCM water, in PySCF, 4 runs (2 to 12 atoms): 7 to 170 s each on 4 vCPUs (AMD EPYC).", "search by a learned potential (OrbMol-v2) plus a model of solvation, with no result as it stopped with an error: 42 s on 16 vCPUs (Intel Xeon).", "search by a learned potential (OrbMol-v2) plus a model of solvation, 2 runs (2 to 4 atoms): 11 to 60 s each on 4 vCPUs (AMD EPYC)."]}